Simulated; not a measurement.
{"formula": "PdAu2F6", "space_group": "P-1", "property": "Seebeck coefficient against doping and temperature", "of": {"carriers": "electrons"}, "method": {"name": "Boltzmann equation at a constant relaxation time, on HSE06's bands with spin–orbit coupling, as our own script fitted them to its levels and r²SCAN's", "program": "The DFT code and BoltzTraP2 26.3.1", "known_error": "In our tests on 16 doped crystals with gaps under 1 eV in r²SCAN, it missed 66 measured coefficients by 20 μV/K in the median, and nine in ten by under 70."}, "notes": ["BoltzTraP2 interpolated the bands from 500 k-points that symmetry leaves distinct, and misses further points near the edges by about 1 meV.", "Each mass is that of one parabolic band with as many electrons and the same conductivity or Seebeck coefficient.", "While one sign of carrier conducts, the coefficient depends on how the relaxation time changes with energy, and not on its length. The second set of values has scattering in proportion to the density of states, which in doped crystals missed measurements by more, nearly always falling short, and sometimes had the wrong sign.", "The highest power factor is sought among the dopings of 10¹⁷ to 10²¹ per cm³ that give the coefficient the carriers' own sign, and leave the Fermi level within 0.5 eV of the gap.", "Doping only moves the Fermi level in the static crystal's bands, which is crude at 10²¹ per cm³. Phonon drag and polarons are left out, and whether the crystal can be so doped or so heated isn't calculated."], "caution": "Some of these results are doubtful; see the notes after them.", "values": {"net_doping_per_cm3": [1e+18, 1e+19, 1e+20, 1e+21], "seebeck_coefficient_microvolt_per_K": {"300 K": [-638, -440, -244, -81], "600 K": [-717, -518, -321, -135], "900 K": [-756, -558, -360, -165]}, "seebeck_coefficient_with_scattering_by_density_of_states_microvolt_per_K": {"300 K": [-600, -402, -208, -46], "600 K": [-673, -475, -278, -94], "900 K": [-714, -516, -318, -126]}, "seebeck_coefficient_by_axis_microvolt_per_K": {"best conducting": {"300 K": [-636, -438, -243, -80], "600 K": [-714, -516, -319, -133], "900 K": [-753, -554, -356, -162]}, "second": {"300 K": [-643, -445, -250, -88], "600 K": [-727, -529, -332, -147], "900 K": [-769, -571, -373, -179]}, "third": {"300 K": [-645, -446, -249, -64], "600 K": [-706, -507, -309, -118], "900 K": [-749, -551, -353, -163]}}, "conductivity_over_relaxation_time_1e18_per_ohm_m_s": {"300 K": [0.018, 0.18, 1.8, 16], "600 K": [0.016, 0.16, 1.6, 14], "900 K": [0.014, 0.14, 1.3, 12]}, "conductivity_over_relaxation_time_by_axis_1e18_per_ohm_m_s": {"best conducting": {"300 K": [0.042, 0.42, 4.2, 36], "600 K": [0.036, 0.36, 3.6, 32], "900 K": [0.03, 0.3, 3.0, 27]}, "second": {"300 K": [0.01, 0.1, 1.0, 9.8], "600 K": [0.0096, 0.096, 0.96, 9.0], "900 K": [0.0086, 0.086, 0.86, 8.0]}, "third": {"300 K": [0.0022, 0.022, 0.22, 1.9], "600 K": [0.0019, 0.019, 0.19, 1.6], "900 K": [0.0015, 0.015, 0.15, 1.3]}}, "undoped_seebeck_coefficient_microvolt_per_K": {"900 K": -868}, "undoped_seebeck_coefficient_with_scattering_by_density_of_states_microvolt_per_K": {"900 K": -1040}, "undoped_seebeck_coefficient_by_axis_microvolt_per_K": {"best conducting": {"900 K": -1040}, "second": {"900 K": -594}, "third": {"900 K": -89}}, "undoped_conductivity_over_relaxation_time_1e18_per_ohm_m_s": {"900 K": 0.00012}, "undoped_conductivity_over_relaxation_time_by_axis_1e18_per_ohm_m_s": {"best conducting": {"900 K": 0.00025}, "second": {"900 K": 8.5e-05}, "third": {"900 K": 2.4e-05}}, "undoped_carriers_of_each_sign_per_cm3": {"900 K": 7600000000000000.0}, "fermi_level_above_the_conduction_band_bottom_eV": {"300 K": [-0.13, -0.07, -0.01, 0.1], "600 K": [-0.32, -0.2, -0.07, 0.08], "900 K": [-0.52, -0.34, -0.16, 0.04]}, "conductivity_mass_in_electron_masses": {"300 K": [1.5, 1.5, 1.6, 1.8], "600 K": [1.8, 1.8, 1.8, 2.0], "900 K": [2.1, 2.1, 2.1, 2.3]}, "seebeck_mass_in_electron_masses": {"300 K": [3.1, 3.1, 3.0, 2.8], "600 K": [2.8, 2.8, 2.8, 2.6], "900 K": [2.5, 2.5, 2.5, 2.4]}, "highest_power_factor_over_relaxation_time_1e10_W_per_m_K2_s": {"300 K": 13, "600 K": 27, "900 K": 33}, "doping_at_that_power_factor_per_cm3": {"300 K": 3e+20, "600 K": 7e+20, "900 K": 8e+20}, "seebeck_coefficient_at_that_power_factor_microvolt_per_K": {"300 K": -154, "600 K": -167, "900 K": -184}, "gap_of_these_bands_eV": 1.9}, "structure": {"cell": {"a": 4.407, "b": 4.638, "c": 6.352, "alpha": 75.46, "beta": 91.36, "gamma": 90.79}, "sites": [["Pd", "1a", 0, 0, 0], ["Au", "2i", 0.4215, 0.5895, 0.6621], ["F", "2i", 0.0682, 0.3106, 0.7228], ["F", "2i", 0.2401, 0.139, 0.379], ["F", "2i", 0.3252, 0.7474, 0.9416]], "relaxed_in": "r²SCAN+rVV10", "starting_structure": "a calculated one from the Alexandria database"}, "ground_state": {"method": "r²SCAN+rVV10", "program": "dft", "energy_above_hull_meV_per_atom": 50, "magnetic_order": "none"}, "notes_on_the_results": {"notes": ["The bands are r²SCAN's, corrected by a fit to HSE06's own levels at 55 k-points. Near the edges the fit misses a point that is left out of it by about 5 meV, on average.", "The bands have a gap of 1.90 eV, against a gap of 0.51 eV in r²SCAN with spin–orbit coupling.", "Within 0.3 eV of their bottom, the conduction bands have minima at the zone-boundary point k = (0, 0, 0.5) (one valley). Here k is in the reciprocal axes of the conventional cell. Valleys with a barrier of under 15 meV between them count as one.", "The undoped values hang on the gap, and the coefficient above all on the assumption that electrons and holes have the same relaxation time. At 900 K they hold only for a perfect crystal, since a real one's defects can outnumber so few carriers. At 900 K the coefficient can be tens of μV/K off, since the sums count no state over 18 kT from the Fermi level. At 300 and 600 K the gap is too wide for the sums to give them.", "The values without an axis are for grains of all orientations side by side. In so low a symmetry the axes are the conductivity's principal ones, which are found anew at each doping and temperature. It can conduct under 5% as well along the third as it does at best, so the coefficient there is of little use.", "The remaining notes are on the crystal's structure and ground state.", "In r²SCAN+rVV10, a gap as narrow as this crystal's is often half the real one, or less."]}, "run_times": {"this_property": ["r²SCAN single point (9 atoms, 72 k-points): 10 s on 4 vCPUs (AMD EPYC).", "r²SCAN single point (9 atoms, 288 k-points): 10 s on 16 vCPUs (AMD EPYC).", "r²SCAN single point with band energies (9 atoms, 192 k-points, bands at 467 k-points): 11 s on 16 vCPUs (AMD EPYC).", "r²SCAN single point with band energies (9 atoms, 192 k-points, bands at 45 k-points): 17 s on 4 vCPUs (AMD EPYC).", "r²SCAN+SOC single point with band energies, 8 runs (9 atoms, 160 k-points): from 14 s (bands at 18 k-points) to 65 s (bands at 102 k-points) on 16 vCPUs, summing to 4.1 min.", "Gaussian-process model of a hybrid's correction to the bands, 3 runs: 2 s each on 4 vCPUs (AMD EPYC), summing to 6 s.", "HSE06+SOC single point with band energies, 2 runs (9 atoms, 32 k-points, light settings): 68 s (bands at 16 k-points) and 72 s (bands at 21 k-points) on 16 vCPUs (Intel Xeon).", "BoltzTraP2, band interpolation and Boltzmann transport (9 atoms, 8 bands, 500 irreducible k-points): 10 s on 4 vCPUs (AMD EPYC).", "BoltzTraP2, band interpolation and search for valleys (9 atoms, 8 bands, 500 irreducible k-points): 7 s on 4 vCPUs (AMD EPYC).", "Together these used 1.9 vCPU-hours."]}}